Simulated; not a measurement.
{"formula": "Sr2Mg6Al", "space_group": "C2/m", "property": "Bader charges", "method": {"name": "r²SCAN, with Bader's analysis of the density", "program": "our DFT code", "known_error": "In our tests on over 100 crystals, our DFT code's and VASP's mean charges of an element differed by 0.01 e in the median, and by about 0.3 e at most, in perchlorates, where our DFT code's match a calculation with all the electrons."}, "notes": ["Sites are numbered by element in the order of the structure's list, and are given only where an element's atoms differ by 0.05 e or more.", "A Bader charge is not an oxidation state: in a salt it's usually smaller, and in an alloy it also counts how the atoms share the space.", "Our own script averages the atoms' charges, and gives any maximum of the density on a bond between two like atoms of a non-metal or metalloid to those atoms.", "Electrons between the atoms, as in an electride, count as an atom's unless the density has a maximum there."], "values": {"mean_charges_e": {"Sr": 1.23, "Mg": 0.04, "Al": -2.73}, "charges_of_unlike_sites_e": {"Mg1": -0.21, "Mg2": 0.17}, "mean_basin_volumes_Å3": {"Sr": 23.3, "Mg": 24.8, "Al": 54.3}}, "structure": {"cell": {"a": 10.529, "b": 6.647, "c": 7.203, "beta": 97.38}, "sites": [["Sr", "4i", 0.3397, 0, 0.1143], ["Mg", "4i", 0.1346, 0, 0.6871], ["Mg", "8j", 0.1128, 0.2649, 0.355], ["Al", "2a", 0, 0, 0]], "relaxed_in": "r²SCAN", "starting_structure": "a calculated one from the Alexandria database"}, "ground_state": {"method": "r²SCAN", "program": "our DFT code", "energy_above_hull_meV_per_atom": 65, "magnetic_order": "none"}, "run_times": {"this_property": ["Our DFT code, r²SCAN single point with Bader charges (9 atoms, 384 k-points): 12 s on 16 vCPUs (AMD EPYC)."]}}